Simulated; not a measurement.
{"formula": "Rb2WI2Br4", "space_group": "I4/mmm", "property": "Bader charges", "method": {"name": "r²SCAN+U+rVV10 (U = 3 eV on W), with Bader's analysis of the density", "program": "our DFT code", "known_error": "In our tests on over 100 crystals, our DFT code's and VASP's mean charges of an element differed by 0.01 e in the median, and by about 0.3 e at most, in perchlorates, where our DFT code's match a calculation with all the electrons."}, "notes": ["A Bader charge is not an oxidation state: in a salt it's usually smaller, and in an alloy it also counts how the atoms share the space.", "Our own script averages the atoms' charges, and gives any maximum of the density on a bond between two like atoms of a non-metal or metalloid to those atoms.", "The values leave out spin–orbit coupling.", "The remaining notes are on the crystal's structure and ground state.", "The magnetic orders were compared without spin–orbit coupling, which is strong on W, and can change which is lowest.", "r²SCAN+U+rVV10 can choose the wrong magnetic order, or give one to a crystal that really has none."], "caution": "The crystal's structure or ground state is in some doubt; see the notes after the results.", "structure": {"cell": {"a": 7.48, "c": 11.292}, "sites": [["Rb", "4d", 0, 0.5, 0.25], ["W", "2a", 0, 0, 0], ["I", "4e", 0, 0, 0.2478], ["Br", "8h", 0.2402, 0.2402, 0]], "relaxed_in": "r²SCAN+U+rVV10 (U = 3 eV on W)", "starting_structure": "a calculated one, made by putting other elements into a structure from the Materials Project or the Crystallography Open Database and relaxing it with the learned potential PET-OMat"}, "values": {"mean_charges_e": {"Rb": 0.86, "W": 1.72, "I": -0.54, "Br": -0.59}, "mean_basin_volumes_Å3": {"Rb": 29.5, "W": 15.0, "I": 45.9, "Br": 37.5}}, "ground_state": {"method": "r²SCAN+U+rVV10", "program": "our DFT code", "energy_above_hull_meV_per_atom": 7, "magnetic_order": "antiferromagnetic"}, "notes_on_the_results": {"notes": ["The remaining notes are on the crystal's structure and ground state.", "The crystal's relaxation began in space group Fmmm with 9 atoms in the primitive cell, and ended within 0.03 Å of the higher symmetry of space group I4/mmm.", "The gap in r²SCAN+U+rVV10 may be too narrow, but a U on Mo or W can also open a gap in a crystal that is really a metal."]}, "run_times": {"this_property": ["Our DFT code, r²SCAN+U+rVV10 single point with Bader charges (18 atoms, 64 k-points, spin-polarised): 36 s on 16 vCPUs (Intel Xeon)."]}}